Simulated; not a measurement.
{"formula": "Mo2Se3S", "space_group": "P3m1", "property": "doping limits", "method": {"name": "r²SCAN+rVV10 supercells of the charged native defects, at one k-point, corrected for their size, and set against HSE06's band edges", "program": "VASP 6.6.1, with our DFT code for the band edges and the permittivity, and pydefect 0.10.1 for the correction", "known_error": "Where two crystals' limits differed by 0.75 eV or more, the one with the lower value had reached the higher measured carrier density in 26 of 26 p-type pairs, mostly against three oxides, and 36 of 47 n-type ones, and in wide gaps the limits can be too hopeful by 0.7 eV or more."}, "notes": ["The limits are from vacancies of Mo, Se and S; interstitial Mo, Se and S; the antisites S on Mo, Se on Mo, Mo on S and Mo on Se. Net charges are in brackets, with any spin. With its electrons paired, each is taken at its usual charges, or, if it has none, at growing charges of both signs, up to one that is too great for it, and beyond 4 only as far as its ions' full charges lead. Unpaired electrons are tried where one of those states has a level for them. A listed state needn't be the defect's stable one anywhere in the gap, and at a high charge may include carriers that the host traps beside it. The supercell has 54 atoms, and its images lie 9.8 Å apart. There, at one mean-value k-point, away from Γ, VASP relaxed 122 defect structures with PBEsol, and then, with r²SCAN+rVV10, each defect's best at each charge that it held. A relaxation stops, often at its first step in the second functional, once it is predicted to gain under 4 meV more in the first or 8 meV in the second, and that gain is counted. One that runs out of steps may have up to 50 meV left. The size correction (after Kumagai and Oba) uses a static permittivity of 6.6 to 16.1 by axis.", "A limit is the Fermi level at which the first of these native defects costs nothing, and says nothing of whether a dopant dissolves or is shallow."], "caution": "The crystal's structure or ground state is in some doubt; see the notes after the results.", "values": {"host_band_gap_eV": 1.22, "p_type_limit_above_valence_band_eV": -1.36, "n_type_limit_below_conduction_band_eV": -1.08, "growth_for_these_limits": "the best for each doping"}, "structure": {"cell": {"a": 3.271, "c": 12.923}, "sites": [["Mo", "1a", 0, 0, 0], ["Mo", "1b", "1/3", "2/3", 0.4902], ["Se", "1a", 0, 0, 0.361], ["Se", "1a", 0, 0, 0.6193], ["Se", "1b", "1/3", "2/3", 0.8699], ["S", "1b", "1/3", "2/3", 0.117]], "relaxed_in": "r²SCAN+rVV10", "starting_structure": "a calculated one from the Open Quantum Materials Database"}, "ground_state": {"method": "r²SCAN+rVV10", "program": "our DFT code", "energy_above_hull_meV_per_atom": 7, "magnetic_order": "none"}, "notes_on_the_results": {"notes": ["Aligned by the mean electrostatic potential, HSE06's valence-band top lies 0.23 eV below r²SCAN+rVV10's, and its conduction-band bottom 0.12 eV above r²SCAN+rVV10's, whose gap is 0.86 eV with the supercell's settings. The chemical potentials are bounded by the crystal's competing phases, calculated in our DFT code with r²SCAN+rVV10 at 0 K. Any lower form of its own formula is ignored. These energies put the crystal 7 meV per atom above its competing phases of other formulas, which is within the functional's error, so it is taken as level with them, which narrows the chemical potentials' range or fixes them.", "p-type limit: −1.36 eV, counted from the valence-band top into the gap, and so inside the band. Only with the Fermi level there would interstitial Mo (3+, spin 3/2) cost nothing. This is with chemical potentials, counted from the elements at 0 K, of −2.26 eV for Mo, 0.00 eV for Se and −0.36 eV for S, in equilibrium with elemental Se, solid Mo₃Se₄S₂ from our own calculations and solid MoSe₂ from the Materials Project. The limit depends on how stable solid Mo₃Se₄S₂ really is, for which only a predicted structure was used.", "In that growth, with the Fermi level at the valence-band top, the formation energies, in the order in which the donors would pin it, are 4.07 eV for interstitial Mo (3+, spin 3/2), 5.85 eV for interstitial Mo (4+), 3.58 eV for Se on Mo (2+), 3.79 eV for S on Mo (2+), 4.46 eV for interstitial Mo (2+, spin 2), 6.53 eV for Mo on Se (2+), 3.28 eV for Se on Mo (+, spin 3/2), 3.32 eV for S on Mo (+, spin 1/2), 7.06 eV for Mo on S (2+), 5.10 eV for interstitial Mo (+, spin 5/2), 6.37 eV for Mo on Se (+, spin 1/2) and 6.49 eV for Mo on S (+, spin 1/2). Where a defect costs more at a greater charge, by these energies it never takes that charge with the Fermi level in the gap. Interstitial Mo (3+, spin 3/2) has 3 S at 2.44 Å and 3 Se at 2.58 Å.", "n-type limit: −1.08 eV, counted from the conduction-band bottom into the gap, and so inside the band. Only with the Fermi level there would the Se vacancy (2−) and the Mo vacancy (4−) cost nothing. This is with chemical potentials, counted from the elements at 0 K, of −0.93 eV for Mo, −0.66 eV for Se and −1.03 eV for S, in equilibrium with solid Mo₃Se₄S₂ from our own calculations and solid MoSe₂ from the Materials Project.", "In that growth, with the Fermi level at the conduction-band bottom, the formation energies, in the order in which the acceptors would pin it, are 2.16 eV for the Se vacancy (2−), 4.32 eV for the Mo vacancy (4−), 2.48 eV for the S vacancy (2−), 4.20 eV for the Mo vacancy (3−, spin 1/2), 1.87 eV for the Se vacancy (−, spin 1/2), 3.80 eV for interstitial S (2−), 3.98 eV for interstitial Se (2−), 2.10 eV for the S vacancy (−, spin 1/2), 4.86 eV for Se on Mo (2−), 5.13 eV for S on Mo (2−), 5.85 eV for Mo on Se (2−), 4.20 eV for interstitial S (−, spin 1/2), 4.32 eV for interstitial Se (−, spin 1/2), 4.90 eV for Se on Mo (−, spin 1/2), 5.05 eV for S on Mo (−, spin 1/2), 5.37 eV for Mo on Se (−, spin 1/2) and 5.62 eV for Mo on S (−, spin 1/2). Where a defect costs more at a greater charge, by these energies it never takes that charge with the Fermi level in the gap. Around the Se vacancy (2−), its 3 nearest Mo (at first 2.53 Å away) move by up to 0.1 Å outwards and 0.1 Å inwards.", "The S vacancy (2+), the S vacancy (+), the Se vacancy (2+), the Se vacancy (+), interstitial Mo (5+), S on Mo (4+), S on Mo (3+), Se on Mo (4+), Se on Mo (3+), Mo on S (4+), Mo on S (3+), Mo on Se (4+) and Mo on Se (3+) are left out, since each doesn't hold that charge here, and takes electrons from the valence band or from distant atoms. S on Mo (4−), S on Mo (3−), Se on Mo (4−), Se on Mo (3−), Mo on S (2−), Mo on S (4−), Mo on S (3−), Mo on Se (4−) and Mo on Se (3−) are left out, since each doesn't hold that charge here, and gives electrons to the conduction band or to distant atoms. Whether a defect holds a charge was tested only in PBEsol or r²SCAN, so a state that is left out might be held with the Fermi level between r²SCAN's band edge and HSE06's. Both limits lie beyond r²SCAN's own band edges, so such a state could pin the Fermi level sooner. A hole or an electron in a wide orbital that is made of a band's own states is taken to move with that band's edge from r²SCAN to HSE06. The formation energies above include that change, which is 0.47 eV for interstitial Mo (4+), 0.47 eV for S on Mo (2+), 0.47 eV for Se on Mo (2+), 0.36 eV for Mo on S (−, spin 1/2), 0.24 eV for Mo on Se (2−) and 0.12 eV for Mo on Se (−, spin 1/2). Far inside a band, a charge state that wasn't calculated can form first. So may one that the defect doesn't hold at the band's edge. Such a limit can therefore be too hopeful, by up to about 1 eV.", "The remaining notes are on the crystal's structure and ground state.", "At its size, the gap in r²SCAN+rVV10 is typically 20 to 40% too narrow, by our tests, and can be under half the real one."]}, "run_times": {"this_property": ["Our DFT code, r²SCAN single point, 2 runs (6 atoms): 4 s (98 k-points) and 7 s (432 k-points) on 4 vCPUs (AMD EPYC).", "Our DFT code, r²SCAN single point with band energies, 3 runs (6 atoms, 225 k-points): from 5 s (bands at 12 k-points) to 13 s (bands at 123 k-points) on 4 vCPUs (AMD EPYC), summing to 27 s.", "Our DFT code, HSE06 single point with band energies (6 atoms, 144 k-points, bands at 2 k-points): 42 s on 16 vCPUs (AMD EPYC).", "Our DFT code, HSE06 single point (6 atoms, 144 k-points): 31 s on 16 vCPUs (AMD EPYC).", "Our DFT code, r²SCAN DFPT Γ-point phonons, permittivity and Born charges with their ground state (6 atoms, 225 k-points, 225-point k-mesh for the density and further k-points of its own for the field's response): 28 s on 16 vCPUs (AMD EPYC).", "pydefect, finite-size charge corrections, 163 runs: 2 to 3 s each on 4 vCPUs (AMD EPYC), summing to 6.5 min.", "Its runs, timed or not, include those on the perfect crystal, and any on an element, but not those behind its hull of competing phases."]}}